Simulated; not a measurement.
{"material": "amorphous Ga₇₅Fe₂₅", "nominal_atomic_percent": {"Fe": 25.0, "Ga": 75.0}, "how_its_cells_were_made": "The learned potential PET-OMat-S 1.0 cooled 6 melts of about 100 atoms (starting temperature 1000 to 1200 K) at 8 to 9.1 K/ps, with its pressure corrected to DFT's, to 45% of their starting temperature, and then to 300 K in a few ps. VASP, in r²SCAN at one k-point, with collinear spin from a ferromagnetic start, then relaxed each glass's atoms and volume at 0 K. So fast a quench leaves more disorder than a real glass has, and the composition may really crystallise or unmix.", "cell": "Number 3 of 6. One cell's values scatter about the glass's.", "atoms_in_the_cell": {"Fe": 25, "Ga": 74}, "structure": {"method": "A learned potential's quench, relaxed in r²SCAN by VASP.", "cubic_cell_side_angstrom": 11.599, "positions_angstrom": {"Fe": [[1.28, 11.4, 8.98], [1.38, 3.89, 10.81], [9.3, 5.53, 8.24], [11.03, 0.81, 4.39], [7.72, 7.43, 3.75], [9.0, 1.94, 11.05], [5.18, 9.97, 6.08], [3.14, 3.0, 5.99], [3.63, 8.04, 6.72], [3.67, 0.32, 9.22], [7.02, 0.13, 5.74], [6.74, 2.31, 6.94], [9.02, 11.14, 0.76], [5.13, 1.88, 1.75], [6.07, 5.61, 3.86], [1.08, 8.44, 10.6], [8.62, 5.2, 3.43], [9.95, 1.45, 1.86], [8.7, 6.72, 10.49], [1.49, 11.0, 3.42], [1.33, 6.3, 3.14], [8.42, 0.83, 8.11], [10.23, 8.33, 6.76], [9.43, 10.98, 5.77], [9.78, 4.17, 6.05]], "Ga": [[6.02, 9.9, 3.8], [4.54, 2.51, 8.28], [5.64, 3.71, 11.55], [1.21, 8.62, 3.4], [8.03, 4.46, 10.62], [1.15, 7.93, 6.35], [5.65, 8.64, 8.09], [0.78, 1.71, 2.42], [6.93, 2.35, 9.5], [8.5, 9.03, 11.08], [4.69, 1.19, 11.13], [4.36, 9.06, 1.02], [2.07, 1.23, 4.79], [4.29, 3.26, 3.6], [5.15, 4.4, 5.93], [9.16, 3.78, 1.35], [3.06, 10.29, 7.48], [0.11, 10.14, 5.3], [11.44, 5.8, 6.97], [4.84, 6.18, 8.41], [7.85, 11.36, 10.18], [1.83, 10.02, 1.18], [5.96, 11.55, 8.08], [0.34, 2.89, 5.95], [9.17, 10.13, 8.14], [11.19, 0.4, 7.19], [4.6, 0.93, 5.96], [1.08, 4.79, 1.37], [8.71, 6.4, 5.8], [8.66, 0.09, 3.56], [2.83, 10.09, 10.43], [5.91, 11.11, 1.36], [3.34, 0.48, 2.33], [10.71, 7.56, 0.15], [11.34, 2.49, 0.11], [11.12, 10.2, 11.16], [2.01, 4.35, 4.33], [7.95, 9.35, 2.1], [1.55, 6.15, 10.5], [8.4, 6.38, 1.26], [9.33, 3.07, 8.35], [11.02, 10.83, 2.2], [7.48, 3.8, 5.08], [10.55, 7.1, 2.73], [10.6, 0.69, 9.71], [3.0, 7.05, 4.65], [6.33, 7.53, 10.52], [2.06, 7.39, 1.11], [9.04, 1.76, 5.95], [4.46, 6.18, 0.05], [3.59, 4.34, 9.89], [1.97, 1.72, 10.27], [5.81, 7.37, 2.2], [7.51, 1.52, 1.34], [7.62, 9.23, 6.06], [0.15, 9.47, 8.36], [2.78, 5.54, 6.84], [10.81, 7.3, 9.16], [5.44, 10.16, 10.37], [8.1, 7.69, 8.31], [1.35, 3.98, 8.36], [9.95, 3.01, 3.75], [3.01, 3.02, 1.01], [11.15, 5.28, 4.35], [2.14, 1.46, 7.52], [9.57, 9.02, 4.26], [3.74, 5.63, 2.56], [3.26, 10.0, 4.67], [6.99, 4.8, 7.89], [6.21, 1.28, 3.78], [5.59, 7.44, 5.37], [6.63, 3.86, 2.33], [10.76, 4.62, 10.09], [2.6, 7.9, 8.82]]}}, "density": {"method": "The volume that VASP's r²SCAN gave after the learned potential's quench.", "known_error": "Against 31 measured amorphous metals it was 3% high on average, and its root-mean-square error in a change was 9%.", "g_per_cm3": 6.98}}